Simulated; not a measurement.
{"formula": "Tl2Te3", "space_group": "Cc", "property": "an insulator's quasiparticle gap, as photoemission measures it", "method": {"name": "G₀W₀, starting from the crystal as relaxed in r²SCAN+rVV10", "program": "dft", "settings": {"start": "r²SCAN"}, "as_run": ["G₀W₀ from r²SCAN, by the DFT code, on the structure that r²SCAN+rVV10 relaxed in the DFT code, with the screening's full dependence on frequency and without spin–orbit coupling or phonons."], "by_quantity": ["band gap, least direct gap: G₀W₀ from r²SCAN"], "in_general": "One step of many-body perturbation theory corrects a starting functional's band edges for screened exchange and correlation. Excitons, phonons and spin–orbit coupling, which usually lower absorption edges, are left out. Started from r²SCAN it averaged 0.1 eV above 24 simple solids' measured gaps, and started from HSE06 0.3, scattering by 0.2. From r²SCAN, shallow filled d levels left gaps too narrow, by 1.4 eV in CuCl and 0.5 in ZnO, probably partly because our basis is incomplete. The DFT code calculates the quasiparticle levels. Our own scripts extrapolate them in plane waves and k-points, interpolate the corrections onto the crystal's denser bands, and for heavy atoms may estimate spin–orbit coupling from its effect in r²SCAN."}, "notes": ["G₀W₀ from r²SCAN, by the DFT code, on the structure that r²SCAN+rVV10 relaxed in the DFT code, with the screening's full dependence on frequency and without spin–orbit coupling or phonons."], "caution": "Some of these results are doubtful; see the notes after them.", "structure": {"cell": {"a": 12.005, "b": 6.732, "c": 10.298, "beta": 123}, "sites": [["Tl", "4a", 0, 0.0127, 0], ["Tl", "4a", 0.0747, 0.4112, 0.7403], ["Te", "4a", 0.266, 0.2326, 0.5206], ["Te", "4a", 0.2852, 0.3537, 0.1375], ["Te", "4a", 0.3308, 0.0511, 0.8013]], "relaxed_in": "r²SCAN+rVV10", "starting_structure": "a calculated one from the Materials Project"}, "values": {"band_gap_by_G₀W₀_from_r²SCAN_in_eV": 0.75, "least_direct_gap_by_G₀W₀_from_r²SCAN_in_eV": 1.13, "excess_of_the_least_direct_gap_over_the_band_gap_by_G₀W₀_from_r²SCAN_in_eV": 0.38}, "notes_on_the_results": {"notes": ["Band gap by G₀W₀: 0.75 eV, indirect, from a point near k = (0.42, 0, −0.56) to a point near k = (0, 0.44, 0). The least direct gap is 1.13 eV, at a point near k = (0.15, 0.54, −0.01). Here k is in the reciprocal axes of the conventional cell.", "In r²SCAN without rVV10, G₀W₀'s two edge states lie 0.52 eV apart. With bare exact exchange in place of r²SCAN's exchange and correlation they would lie 4.3 eV apart, so screening takes back 3.6 eV. The quasiparticles' weights Z are 0.75 at the top and 0.75 at the bottom.", "Convergence: 18 k-points, with the screening and the empty bands cut off at 100 eV, give an unconverged 0.76 eV. Extrapolating the mesh, from 9 and 18 points, changes that by −0.03 eV. Extrapolating the basis, by runs with harder PAW files and cutoffs of up to 260 eV on a coarser mesh, and by a remainder that is fitted to higher cutoffs in small cells, changes it by +0.02 eV. An edge lies between the mesh's points, where the correction is interpolated. The numerical error is about ±0.08 eV, mostly from the basis.", "Spin–orbit coupling narrows r²SCAN's gap by 0.18 eV, and with its effect on each edge G₀W₀ would give about 0.57 eV."], "on_the_method": {"caveats": ["An edge lies between the mesh's points, where the correction is interpolated. The numerical error is about ±0.08 eV, mostly from the basis."], "uncertainty_of_the_calculation": {"band gap": "0.08 eV"}}}, "run_times": {"this_calculation": ["G₀W₀@r²SCAN quasiparticle energies with their ground state, 3 runs (10 atoms): from 13 s (4 k-points, 867 bands, 100 eV screening cutoff) to 34 s (9 k-points, 867 bands, 100 eV screening cutoff) on 4 vCPUs (AMD EPYC), summing to 74 s.", "G₀W₀@r²SCAN quasiparticle energies with their ground state, 2 runs (10 atoms): 29 s (4 k-points, 1,770 bands, 165 eV screening cutoff) and 35 s (18 k-points, 867 bands, 100 eV screening cutoff) on 16 vCPUs (Intel Xeon).", "G₀W₀@r²SCAN quasiparticle energies with their ground state (10 atoms, 4 k-points, 3,413 bands, 260 eV screening cutoff): 81 s on 60 vCPUs (AMD EPYC).", "r²SCAN+rVV10 single point with band energies, 2 runs (10 atoms, 60 k-points): 19 s (bands at 8 k-points) and 34 s (bands at 5 k-points) on 4 vCPUs (Intel Xeon).", "r²SCAN single point, 2 runs (10 atoms): 9 s (36 k-points) and 28 s (108 k-points) on 4 vCPUs (Intel Xeon 6975P-C).", "r²SCAN single point with band energies, 5 runs (10 atoms, 60 k-points): from 12 s (bands at 4 k-points) to 70 s (bands at 115 k-points) on 4 vCPUs, summing to 2.6 min.", "r²SCAN+SOC single point with band energies (10 atoms, 48 k-points, with a search for the band edges over many further k-points): 4 s on one H100 GPU.", "Together these used 2.0 vCPU-hours and 4 s of an H100."]}}